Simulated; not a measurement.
{"formula": "RbNa2Mn3(P2O7)2Cl", "space_group": "C2/c", "property": "band gap", "method": {"name": "HSE06, without phonons or spin–orbit coupling", "program": "dft"}, "notes": ["Whether the gap is direct is judged in the zone of the magnetic cell, which is twice as large as the crystal's primitive cell and folds its bands.", "Excitations within a partly filled d shell can absorb light far below this gap.", "The remaining notes are on the crystal's structure and ground state.", "r²SCAN+U can choose the wrong magnetic order, or give one to a crystal that really has none."], "values": {"band_gap_eV": 5.16, "gap_type": "indirect, but nearly direct", "least_direct_gap_eV": 5.19, "sizes_of_the_largest_moments_within_atomic_spheres_μB": {"Mn": 4.23}}, "structure": {"cell": {"a": 21.173, "b": 5.243, "c": 13.857, "beta": 119.55}, "sites": [["Rb", "4a", 0, 0, 0], ["Na", "8f", 0.2208, 0.0269, 0.1544], ["Mn", "4e", 0, 0.5522, 0.25], ["Mn", "8f", 0.1565, 0.0126, 0.8443], ["P", "8f", 0.1184, 0.4948, 0.6702], ["P", "8f", 0.1581, 0.4848, 0.4932], ["O", "8f", 0.0405, 0.5005, 0.6457], ["O", "8f", 0.1076, 0.4525, 0.0478], ["O", "8f", 0.1189, 0.3713, 0.8832], ["O", "8f", 0.1547, 0.2359, 0.7076], ["O", "8f", 0.1585, 0.1976, 0.4786], ["O", "8f", 0.1664, 0.2907, 0.2447], ["O", "8f", 0.2317, 0.4052, 0.0735], ["Cl", "4e", 0, 0.0403, 0.25]], "relaxed_in": "r²SCAN+U (U = 1.7 eV on Mn)", "starting_structure": "a measured one from the Crystallography Open Database"}, "ground_state": {"method": "r²SCAN+U", "program": "dft", "energy_above_hull_meV_per_atom": 0, "band_gap_eV": 4.19, "magnetic_order": "antiferromagnetic"}, "notes_on_the_results": {"on_the_method": {"known_error": "We have no test on such salts of divalent manganese, and in our tests on ten ionic halides without moments, to which it gave 4 to 6 eV, HSE06 was 1.1 to 2.6 eV narrower than the measured band gap."}}, "run_times": {"this_property": ["HSE06 single point (100 atoms, 8 k-points, spin-polarised): 4.2 min on 32 vCPUs (AMD EPYC)."]}}